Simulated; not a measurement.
{"formula": "Fe3Ni", "space_group": "Pm-3n", "property": "relaxed structure and formation energy", "method": {"name": "r²SCAN", "program": "dft", "known_error": "On magnetic metals in our tests, it missed measured formation enthalpies by 0.08 eV per atom and volumes by 2% on average. Its competing phases and elements may have used any of our builds. Put on one zero, their energies agreed within 0.13 meV per atom in nine of ten, but about one magnetic run in fifty ended in another state."}, "notes": ["A learned potential took the relaxation's first steps, and DFT finished it. No distortion of lower symmetry was looked for, except any that an order of spins or orbitals brings, so the crystal may be unstable against one.", "The hull is built from a list of measured and predicted phases of these elements, in the same method. Most of those were relaxed by a learned potential and then loosely by DFT, which in a few left the potential's cell as it was.", "In our tests the cohesive energies of 22 transition metals missed by 0.4 eV per atom on average, and a compound carries its elements' errors in proportion.", "The states at the Fermi level are averaged over about 0.1 eV.", "The formation energy is relative to ferromagnetic bcc Fe and ferromagnetic fcc Ni.", "r²SCAN puts the magnetic metals Cr, Fe and Co too low in energy beside many of their compounds, so one that has been made can seem unstable, most of all where that element is among its competing phases. In our tests, the formation energies of CoSb, Co₂P, Zr₂Co, HfCo₂, FeGe, FeSi and Cr₃Si lay about 0.1 to 0.2 eV per atom above measured ones, but those of Pt's alloys with Cr or Fe (CrPt₃, FePt, FePt₃ and Fe₃Pt) lay about as far below.", "r²SCAN can give a metal moments that are too large, or that the real one lacks, and can choose the wrong order."], "caution": "Some of these results are doubtful; see the notes after them.", "structure": {"cell": {"a": 4.538}, "sites": [["Fe", "6c", 0.25, 0, 0.5], ["Ni", "2a", 0, 0, 0]], "relaxed_in": "r²SCAN", "before_relaxation": {"source": "a calculated one from the Alexandria database", "space_group": "Pm-3n", "cell": {"a": 4.541}, "sites": [["Fe", "6c", 0.25, 0, 0.5], ["Ni", "2a", 0, 0, 0]]}}, "values": {"formation_energy_eV_per_atom": -0.026, "energy_above_hull_meV_per_atom": 40, "cohesive_energy_eV_per_atom": 4.69, "band_gap_eV": 0.0, "states_at_fermi_level_per_eV_per_atom": 0.71, "unenhanced_sommerfeld_coefficient_mJ_per_K2_per_mol_of_atoms": 1.67, "density_g_per_cm3": 8.04, "volume_Å3_per_atom": 11.68, "magnetic_order": "ferromagnetic", "kind_of_order_is_decided_in_this_method": true, "net_moment_μB_per_formula_unit": 9.15, "dimensions_of_bonding": 3, "is_polar": false, "nearest_neighbours_Å": {"Fe–Fe": 2.27, "Fe–Ni": 2.54}, "neighbours": {"Fe": "10 Fe (2 at 2.27 and 8 at 2.78 Å) and 4 Ni at 2.54 Å", "Ni": "12 Fe at 2.54 Å [icosahedron]"}, "shortest_distances_of_other_pairs_Å": {"Ni–Ni": 3.93}, "lowest_mixture_of_other_formulas": [{"formula": "Fe8Ni", "space_group": "I4/mmm", "share_of_atoms": 0.643, "formation_energy_eV_per_atom": -0.044, "structure_is_from": "Alexandria"}, {"formula": "FeNi", "space_group": "P4/mmm", "share_of_atoms": 0.357, "formation_energy_eV_per_atom": -0.105, "structure_is_from": "the Materials Project"}], "energy_above_that_mixture_meV_per_atom": 40}, "notes_on_the_results": {"notes": ["Another structure of this formula, one built by analogy with a form of Fe₃Co, in space group P4/mmm, lies 15 meV per atom below the crystal. That structure has a formation energy of −0.041 eV per atom and 11.5 Å³ per atom, and is listed with 4 atoms in its primitive cell. On its own mesh of k-points, that structure's gap is zero in r²SCAN."]}, "run_times": {"relaxation_and_ground_state": ["The learned potential PET-OMat, first guess at the structure, which DFT may not use (8 atoms): 7 s on 4 vCPUs (Intel Xeon).", "r²SCAN single point, 11 runs: from 5 s (8 atoms, 500 k-points, light settings) to 52 s (16 atoms, 250 k-points, spin-polarised, light settings) on 4 vCPUs (Intel Xeon), summing to 3.3 min.", "r²SCAN single point, 3 runs (16 atoms, spin-polarised, light settings): from 9 s to 13 s (both of those: 250 k-points) on 16 vCPUs (Intel Xeon), summing to 32 s.", "r²SCAN relaxation (8 atoms, 500 k-points, spin-polarised, 5 steps): 15 s on 4 vCPUs (Intel Xeon).", "r²SCAN relaxation, 2 runs (spin-polarised): 8 s (8 atoms, 500 k-points, 6 steps) and 73 s (16 atoms, 6×6×6 k-mesh, 9 steps) on 16 vCPUs (Intel Xeon).", "r²SCAN single point with band energies, 2 runs (8 atoms, 11×11×11 k-mesh, bands at 91 k-points, spin-polarised): 11 to 13 s each on 16 vCPUs (Intel Xeon).", "Together these used 51 vCPU-minutes."]}}